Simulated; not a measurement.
{"formula": "BaCl2·2H2O", "space_group": "P2_1/c", "property": "effective masses", "method": {"name": "r²SCAN without spin–orbit coupling or phonons, as the bare bands' conductivity masses, averaged over each edge's carriers at 300 K", "program": "The DFT code and BoltzTraP2 26.3.1", "known_error": "We have no test on bands as narrow as its holes', whose masses depend strongly on the functional, and whose real carriers often hop as small polarons, while in our tests the electrons' masses of 12 semiconductors were 8% off HSE06's."}, "notes": ["A carrier's mass is the harmonic mean over directions.", "The distance to the next band is the least at one k-point, among the states within 0.1 eV of the edge.", "The remaining notes are on the crystal's structure and ground state.", "The gap in r²SCAN is typically 20 to 30% too narrow, by our tests."], "values": {"electron_mass_mₑ": 0.42, "electron_masses_by_direction_mₑ": {"at 8° from [10−1]": 0.43, "across that direction": 0.42}, "electron_density_of_states_mass_mₑ": 0.42, "effective_density_of_conduction_states_at_300_K_per_cm3": 6.7e+18, "conduction_bottom_at": "Γ", "distance_to_the_next_conduction_band_eV": 0.89, "hole_mass_mₑ": 5.9, "hole_masses_by_direction_mₑ": {"at 8° from c": 3.8, "along b": 7.7, "at 8° from the normal to the bc plane": 8.4}, "hole_density_of_states_mass_mₑ": 5.5, "effective_density_of_valence_states_at_300_K_per_cm3": 3.3e+20, "valence_top_at": "Γ", "distance_to_the_next_valence_band_eV": 0.0}, "structure": {"cell": {"a": 6.718, "b": 10.926, "c": 9.68, "beta": 132.79}, "sites": [["Ba", "4e", 0.104, 0.2144, 0.1472], ["O", "4e", 0.3059, 0.1486, 0.5103], ["O", "4e", 0.4409, 0.6411, 0.5616], ["H", "4e", 0.2394, 0.0656, 0.4923], ["H", "4e", 0.4366, 0.6252, 0.4599], ["H", "4e", 0.4823, 0.562, 0.6237], ["H", "4e", 0.5034, 0.1378, 0.6024], ["Cl", "4e", 0.0743, 0.5812, 0.7099], ["Cl", "4e", 0.3392, 0.6036, 0.2001]], "relaxed_in": "r²SCAN", "starting_structure": "a measured one from the Crystallography Open Database"}, "ground_state": {"method": "r²SCAN", "program": "dft", "energy_above_hull_meV_per_atom": 0, "magnetic_order": "none"}, "run_times": {"this_property": ["r²SCAN single point with band energies, 6 runs (36 atoms, 24 k-points): from 11 s (bands at 39 k-points) to 64 s (bands at 320 k-points) on 16 vCPUs, summing to 3.1 min.", "BoltzTraP2, band interpolation and Boltzmann transport (36 atoms, 13 bands, 478 irreducible k-points): 13 s on 4 vCPUs (AMD EPYC).", "Together these used 51 vCPU-minutes."]}}